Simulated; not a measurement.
{"formula": "Cs2PtF6", "space_group": "Fm-3m", "property": "orbital make-up of the electronic states", "method": {"name": "r²SCAN, with Löwdin's projections of the states", "program": "our DFT code", "known_error": "In our tests on 61 crystals, our DFT code and VASP agreed within 0.05 eV on a centre and 1 point on a share nine times in ten, but another choice of orbitals often changes a share by 10 to 60% of itself, and typically moves a centre by 0.1 eV, or by 0.3 for an early metal's d and 0.7 for a metal's p."}, "notes": ["Our DFT code projects the states on free atoms' orbitals, made orthogonal by Löwdin's method, and our own script averages over energy, so counts and shares are approximate.", "A shell's centre is the mean energy of the middle 80% of its filled states, over all its element's atoms, and its marks are the means around their 10% and 90% points. Its count includes its share of the bonds, so a formally empty shell has one too.", "What a shell has below the lowest energy that is counted, as in the 2s bands of N, O and F, is left out, so its count can be short.", "Energies are from the valence-band top, and states are counted down to −12 eV, or −17 for Cs 5p. A shell may have gaps between its marks, so its centre is a mean and needn't be a level. Weight in a distant band can pull a mark far out, and the centre too.", "The shares of the highest filled and the lowest empty state are means over any states that are degenerate with them. Those within 0.3 eV can differ, since a flatter band nearby can outweigh that state.", "The rest of the states lies in shells that aren't named, such as most elements' outer s, or in no orbital, as between the atoms. Most metals' empty p shells aren't projected on, so their neighbours' counts and shares take in part of that weight.", "The empty d shell of Cs isn't projected on, so the other atoms' shares take in part of that weight.", "These states are calculated without spin–orbit coupling, which would split Cs 5p and Pt 5d.", "The remaining notes are on the crystal's structure and ground state.", "In our tests on compounds of Rh, Ir, Pd, Pt or Au with oxygen or a halogen, the gap in r²SCAN was typically 30 to 50% narrower than HSE06's, which may itself be too wide.", "With spin–orbit coupling a gap in r²SCAN is usually too narrow, so it needn't be nearer the real one than the gap without."], "structure": {"cell": {"a": 9.033}, "sites": [["Cs", "8c", 0.25, 0.25, 0.25], ["Pt", "4a", 0, 0, 0], ["F", "24e", 0.2157, 0, 0]], "relaxed_in": "r²SCAN", "starting_structure": "a calculated one from the Materials Project"}, "values": {"filled_shells": {"Cs 5p": {"electrons_per_atom": 6.0, "centre_eV": -5.61, "lower_mark_eV": -6.2, "upper_mark_eV": -4.3}, "Pt 5d": {"electrons_per_atom": 7.4, "centre_eV": -3.04, "lower_mark_eV": -6.1, "upper_mark_eV": 0.0}, "F 2p": {"electrons_per_atom": 5.6, "centre_eV": -3.14, "lower_mark_eV": -5.7, "upper_mark_eV": -1.4}}, "shares_within_0.3_eV_of_the_valence_band_top_percent": {"Pt 5d": 53, "F 2p": 45, "the rest": 2}, "shares_within_0.3_eV_of_the_conduction_band_bottom_percent": {"Pt 5d": 55, "F 2p": 40, "the rest": 5}, "shares_of_the_highest_filled_state_percent": {"Pt 5d": 50, "F 2p": 47, "the rest": 3}, "shares_of_the_lowest_empty_state_percent": {"Pt 5d": 56, "F 2p": 38, "the rest": 6}}, "ground_state": {"method": "r²SCAN", "program": "our DFT code", "energy_above_hull_meV_per_atom": 0, "magnetic_order": "none"}, "notes_on_the_results": {"notes": ["The highest energy at which Cs 5p holds most of the states is −5.45 eV, with no empty range between that and the next filled states."]}, "run_times": {"this_property": ["Our DFT code, r²SCAN single point with density of states (9 atoms, 5×5×5 k-mesh, 11×11×11 k-mesh for the density of states): 6 s on 16 vCPUs (AMD EPYC)."]}}